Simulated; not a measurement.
{"material": "amorphous SiO₂/largely crystalline HfO₂ with an oxide layer of 75% Sr and 25% V", "family": "dipole layers between amorphous silica and largely crystalline hafnia", "design": {"dopant": "V", "codopant": "Sr", "share": 75}, "added_cations_1e14_per_cm2": {"Sr": 5.44, "V": 1.81}, "method": "Learned potentials made this structure. NEP89 quenched the two films, and PET-MAD relaxed them, and then, with every mass set to 25 u, melted the middle of the stack at 5000 K, held it at 3200 K for 4.5 ps, cooled it to 1400 K in 9 ps and then to 100 K, and relaxed it. r²SCAN at 500 eV (PAW, Γ point, dipole correction) then relaxed it for up to 12 steps, towards 0.12 eV/Å. Atoms tagged 0 stayed where the potentials put them, and those tagged 2 moved as one body. The undoped stacks' and crystalline oxides' values were calculated beforehand in the DFT code, with the same PAW files. A threshold shift is the vacuum step of a blank, which is the same stack with a layer of HfO₂, less this stack's.", "check_against_measurements": "This method missed its check: for six elements, differences between mean shifts were 0.32 V off, where 0.25 was allowed and predicting no change gives 0.44. That supports a large change's direction, and not its size. The other quantities are unchecked. Measured with Sr alone, in other stacks: the most negative of five caps of unknown dose (Kirsch et al., Applied Physics Letters, 2008), whose shifts were 0.25 to 0.6 V in size (Sivasubramani et al., VLSI Symposium 2007). No measured shift was compared for V.", "limits": "There is no silicon channel, gate metal or fixed charge, and the layer was put at the interface by hand. The potentials have no explicit long-range electrostatics. PET-MAD's energies favour large dipoles more than r²SCAN's do, so it probably exaggerates differences between layers. The slab's free faces can set its gap. The melt's height is fixed by an assumed volume for each oxide, which the added thickness mostly repeats.", "note": "This is one small glass. Its step scatters from glass to glass by 0.6 to 1.2 V, depending on the layer, so only the mean of many is a prediction. A state's shares are as the DFT code divides it among the atoms, and another division would give other shares.", "zero_of_the_shifts": "The blank only adds HfO₂ to HfO₂, which should shift nothing, yet its vacuum step lies 0.26 ± 0.05 V from that of the stack with no layer, for an unknown cause. So the zero of these shifts is unsure by about that much, and those from the blank were mostly more negative than the measured ones.", "threshold_shift_of_all_cells_V": {"mean": -0.966, "standard_error": 0.083, "cells": 128, "mean_from_the_stack_with_no_layer": -0.702}, "r2SCAN": {"vacuum_step_hafnia_less_silica_eV": -1.588, "slab_gap_eV": 1.872, "highest_filled_state_shares": {"O": 0.96, "Si": 0.03, "Hf": 0.0, "V": 0.0, "Sr": 0.01}, "lowest_empty_state_shares": {"O": 0.26, "Si": 0.01, "Hf": 0.01, "V": 0.72, "Sr": 0.01}, "threshold_shift_V": 0.322, "largest_force_left_eV_per_angstrom": 0.116, "dopants": {"Sr": {"effective_coordination_number": 5.22, "oxygen_bond_angstrom": 2.545, "share_of_its_oxygens_on_Si": 0.52, "share_of_its_oxygens_on_Hf": 0.44}, "V": {"effective_coordination_number": 3.98, "oxygen_bond_angstrom": 1.751, "share_of_its_oxygens_on_Si": 0.33, "share_of_its_oxygens_on_Hf": 0.44}}, "Si_O_Si_bridges": 44, "oxygens_on_one_Si": 9, "O_O_bonds": 0}, "structure_from_the_learned_potentials": {"cell_angstrom": [10.5, 10.5, 29.0], "elements": "O O Si O O O O O O Si Si O Si Si Si O O O Si O O O Si O O O Si Si O O Si O O O Si O Si O O Si O O O O O Si O Si O Si Si O O Si Si Si O O O O O Si O O O O Si Si O O O O Hf O O Hf Hf O O Hf O O O Hf O O O O O O O O O Hf O O O Hf Hf O O Hf O Hf O O Hf O Hf O Hf O O O Hf O Hf Hf O O O O O Hf Hf O Hf Hf Hf Hf O O O O O O Hf O O O O Hf O O O O V V O O Sr O O Sr O O Sr Sr Sr O Sr O O", "tags": "0111101110000010111110111110000101101110001000100110001101101110110101012112212111112221121122221122211112222121211112222211211211111122112222221111111111111111111", "positions_angstrom": [[4.499, 5.243, 7.946], [1.993, 2.867, 9.708], [4.208, 6.12, 12.118], [7.217, 10.311, 18.27], [1.187, 7.982, 14.157], [5.368, 9.921, 7.776], [6.244, 9.28, 13.845], [8.745, 0.201, 10.025], [8.377, 6.258, 11.138], [0.792, 3.009, 8.597], [7.914, 2.068, 6.322], [8.447, 5.785, 8.456], [2.76, 0.124, 5.582], [0.438, 2.083, 5.812], [7.796, 6.655, 9.632], [2.792, 8.955, 5.168], [8.711, 6.758, 13.757], [8.204, 8.211, 9.432], [9.213, 7.158, 12.289], [5.269, 7.348, 12.347], [9.034, 8.756, 11.892], [0.823, 3.657, 5.427], [3.009, 9.717, 11.048], [5.793, 1.106, 9.758], [6.666, 9.403, 11.226], [7.596, 2.654, 10.237], [2.611, 2.189, 11.07], [3.788, 9.513, 7.969], [1.086, 4.467, 7.878], [6.609, 2.054, 5.317], [2.963, 7.455, 5.999], [3.952, 5.824, 10.549], [4.731, 3.863, 5.692], [4.188, 2.437, 11.142], [5.053, 5.358, 9.452], [4.02, 1.155, 5.163], [1.142, 2.598, 13.95], [1.984, 8.586, 11.559], [4.22, 9.763, 12.18], [8.201, 5.135, 6.999], [9.337, 1.757, 5.569], [6.716, 5.608, 6.43], [9.345, 1.78, 11.988], [8.079, 3.522, 7.026], [2.84, 0.066, 7.201], [6.01, 0.874, 8.192], [5.674, 3.964, 9.847], [5.057, 2.26, 5.85], [9.622, 5.495, 6.228], [8.934, 1.8, 10.432], [5.881, 2.535, 10.612], [3.342, 8.028, 7.476], [1.396, 0.926, 5.122], [5.08, 5.308, 6.417], [1.568, 7.503, 12.699], [5.632, 8.953, 12.401], [7.493, 1.018, 7.513], [6.972, 4.093, 14.209], [2.315, 2.308, 15.145], [1.676, 6.366, 6.016], [1.879, 2.611, 12.491], [5.656, 3.54, 13.376], [9.973, 2.672, 9.491], [4.261, 6.503, 5.619], [3.566, 9.417, 9.574], [6.203, 6.511, 9.558], [0.707, 5.04, 6.366], [8.157, 9.331, 10.59], [0.707, 1.94, 7.394], [2.233, 0.607, 11.003], [5.08, 1.998, 7.463], [6.349, 2.659, 12.234], [9.055, 4.811, 22.339], [5.547, 10.361, 20.242], [4.726, 2.604, 14.319], [3.803, 2.224, 23.445], [7.303, 2.225, 23.447], [7.284, 2.591, 17.882], [5.552, 6.173, 23.82], [2.073, 9.303, 18.31], [0.55, 7.913, 18.361], [5.178, 8.655, 16.488], [3.426, 7.914, 18.687], [8.978, 9.149, 18.392], [0.299, 8.947, 22.063], [9.056, 3.369, 23.869], [3.803, 8.946, 22.06], [0.179, 1.325, 14.441], [4.877, 4.862, 12.882], [3.807, 6.225, 21.861], [5.637, 5.057, 20.236], [2.792, 6.418, 12.8], [7.297, 8.945, 22.062], [9.048, 10.059, 22.346], [7.301, 6.227, 21.861], [9.048, 0.925, 23.819], [2.01, 5.53, 20.11], [0.154, 6.402, 19.673], [5.551, 10.063, 22.349], [7.307, 3.696, 22.053], [2.052, 3.366, 23.863], [0.228, 1.344, 19.785], [2.12, 10.206, 20.19], [5.611, 3.91, 18.411], [9.066, 5.072, 20.161], [0.303, 6.227, 21.86], [5.556, 4.813, 22.338], [5.552, 0.928, 23.826], [0.3, 7.47, 23.45], [8.971, 10.372, 20.163], [3.801, 7.471, 23.449], [5.433, 2.36, 19.719], [9.047, 8.615, 23.874], [4.055, 5.144, 18.251], [8.983, 3.826, 18.345], [8.981, 2.419, 19.875], [7.363, 6.517, 19.7], [0.301, 2.223, 23.443], [2.051, 6.171, 23.816], [3.805, 3.695, 22.051], [2.051, 0.924, 23.816], [0.299, 0.976, 21.86], [7.458, 7.804, 17.933], [7.23, 1.191, 19.706], [7.298, 7.47, 23.45], [10.441, 5.26, 17.997], [0.269, 0.713, 16.395], [2.051, 10.058, 22.344], [5.539, 9.029, 18.356], [3.951, 6.351, 19.777], [9.036, 7.669, 19.925], [5.655, 7.586, 19.821], [10.499, 2.361, 17.749], [0.263, 10.433, 18.405], [3.809, 0.976, 21.862], [2.051, 8.614, 23.872], [3.78, 1.142, 19.784], [2.055, 2.256, 19.753], [7.298, 0.976, 21.863], [0.303, 3.696, 22.049], [5.548, 8.618, 23.878], [2.055, 4.81, 22.338], [9.052, 6.173, 23.818], [5.554, 3.371, 23.864], [8.732, 3.994, 16.196], [3.02, 4.702, 15.779], [3.773, 3.26, 15.747], [7.27, 3.206, 15.861], [0.339, 3.971, 14.111], [7.454, 1.688, 15.28], [8.615, 0.122, 13.719], [9.346, 9.864, 16.371], [3.937, 10.448, 18.196], [0.272, 6.054, 15.31], [7.298, 5.104, 18.266], [3.882, 2.573, 17.327], [4.095, 10.32, 15.199], [6.674, 7.23, 15.34], [8.856, 4.037, 12.55], [5.665, 3.974, 16.312], [1.966, 3.972, 18.091], [0.256, 6.696, 12.071], [1.916, 10.12, 16.452]]}, "structure_after_r2SCAN": {"cell_angstrom": [10.5, 10.5, 29.0], "elements": "O O Si O O O O O O Si Si O Si Si Si O O O Si O O O Si O O O Si Si O O Si O O O Si O Si O O Si O O O O O Si O Si O Si Si O O Si Si Si O O O O O Si O O O O Si Si O O O O Hf O O Hf Hf O O Hf O O O Hf O O O O O O O O O Hf O O O Hf Hf O O Hf O Hf O O Hf O Hf O Hf O O O Hf O Hf Hf O O O O O Hf Hf O Hf Hf Hf Hf O O O O O O Hf O O O O Hf O O O O V V O O Sr O O Sr O O Sr Sr Sr O Sr O O", "tags": "0111101110000010111110111110000101101110001000100110001101101110110101012112212111112221121122221122211112222121211112222211211211111122112222221111111111111111111", "positions_angstrom": [[4.499, 5.243, 7.946], [2.033, 2.861, 9.632], [4.176, 6.264, 12.065], [7.275, 11.071, 17.989], [1.236, 8.284, 14.047], [5.368, 9.921, 7.776], [6.35, 9.54, 13.618], [8.679, 0.313, 9.899], [8.337, 6.432, 11.095], [0.792, 3.009, 8.597], [7.914, 2.068, 6.322], [8.447, 5.785, 8.456], [2.76, 0.124, 5.582], [0.438, 2.083, 5.812], [7.805, 6.761, 9.55], [2.792, 8.955, 5.168], [8.608, 7.129, 13.709], [8.285, 8.289, 9.29], [9.142, 7.381, 12.227], [5.269, 7.451, 12.394], [9.009, 8.953, 11.762], [0.823, 3.657, 5.427], [2.974, 9.838, 11.022], [5.826, 1.17, 9.75], [6.596, 9.344, 10.973], [7.581, 2.778, 10.127], [2.657, 2.312, 11.023], [3.788, 9.513, 7.969], [1.086, 4.467, 7.878], [6.609, 2.054, 5.317], [2.963, 7.455, 5.999], [3.955, 6.057, 10.476], [4.731, 3.863, 5.692], [4.229, 2.492, 11.063], [5.06, 5.497, 9.428], [4.02, 1.155, 5.163], [1.247, 3.065, 13.798], [1.927, 8.695, 11.425], [4.215, 9.833, 12.119], [8.201, 5.135, 6.999], [9.337, 1.757, 5.569], [6.716, 5.608, 6.43], [9.276, 1.879, 11.898], [8.079, 3.522, 7.026], [2.84, 0.066, 7.201], [6.01, 0.874, 8.192], [5.68, 4.141, 9.94], [5.057, 2.26, 5.85], [9.622, 5.495, 6.228], [8.887, 1.885, 10.348], [5.902, 2.638, 10.555], [3.342, 8.028, 7.476], [1.396, 0.926, 5.122], [5.08, 5.308, 6.417], [1.544, 7.679, 12.624], [5.66, 9.049, 12.266], [7.493, 1.018, 7.513], [7.004, 4.4, 13.959], [2.365, 2.803, 15.039], [1.676, 6.366, 6.016], [1.979, 2.975, 12.358], [5.688, 3.707, 13.251], [9.976, 2.754, 9.486], [4.261, 6.503, 5.619], [3.521, 9.559, 9.553], [6.21, 6.655, 9.446], [0.707, 5.04, 6.366], [8.13, 9.42, 10.435], [0.707, 1.94, 7.394], [2.23, 0.744, 11.155], [5.08, 1.998, 7.463], [6.358, 2.721, 12.183], [9.1, 5.671, 22.043], [5.592, 11.189, 19.946], [4.829, 2.816, 14.32], [3.848, 3.084, 23.148], [7.348, 3.085, 23.15], [7.341, 3.316, 17.649], [5.597, 7.033, 23.523], [2.133, 10.082, 18.064], [0.605, 8.701, 18.151], [5.207, 9.338, 16.232], [3.47, 8.687, 18.407], [9.035, 9.909, 18.137], [0.344, 9.807, 21.767], [9.101, 4.229, 23.572], [3.848, 9.806, 21.764], [0.238, 1.822, 14.201], [4.773, 4.926, 12.741], [3.852, 7.085, 21.565], [5.695, 5.874, 19.934], [2.754, 6.584, 12.726], [7.342, 9.805, 21.765], [9.093, 10.919, 22.05], [7.346, 7.087, 21.565], [9.094, 1.785, 23.522], [2.062, 6.329, 19.814], [0.191, 7.196, 19.398], [5.596, 10.923, 22.053], [7.353, 4.556, 21.756], [2.097, 4.226, 23.566], [0.299, 2.163, 19.497], [2.177, 11.061, 19.906], [5.652, 4.679, 18.146], [9.087, 5.876, 19.865], [0.349, 7.087, 21.563], [5.601, 5.673, 22.041], [5.597, 1.788, 23.529], [0.345, 8.33, 23.153], [9.018, 11.184, 19.881], [3.847, 8.331, 23.153], [5.517, 3.181, 19.499], [9.092, 9.475, 23.577], [4.146, 5.963, 17.918], [9.031, 4.593, 18.085], [9.042, 3.23, 19.619], [7.4, 7.3, 19.382], [0.347, 3.083, 23.147], [2.096, 7.031, 23.519], [3.851, 4.555, 21.755], [2.096, 1.784, 23.52], [0.344, 1.836, 21.564], [7.534, 8.544, 17.647], [7.286, 1.965, 19.427], [7.343, 8.33, 23.154], [10.47, 6.032, 17.721], [0.338, 1.415, 16.167], [2.096, 10.918, 22.048], [5.572, 9.828, 18.057], [4.004, 7.146, 19.474], [9.067, 8.455, 19.666], [5.705, 8.389, 19.515], [10.559, 3.139, 17.487], [0.321, 11.208, 18.159], [3.854, 1.836, 21.566], [2.096, 9.474, 23.576], [3.836, 1.991, 19.451], [2.096, 3.103, 19.49], [7.344, 1.836, 21.566], [0.349, 4.556, 21.753], [5.594, 9.478, 23.582], [2.1, 5.67, 22.041], [9.097, 7.033, 23.521], [5.599, 4.231, 23.568], [8.768, 4.657, 15.928], [3.16, 5.176, 15.506], [3.875, 3.735, 15.643], [7.377, 3.717, 15.669], [0.422, 4.421, 13.909], [7.726, 2.199, 15.182], [8.674, 0.358, 13.667], [9.443, 10.519, 16.144], [3.977, 11.212, 17.921], [0.092, 6.468, 15.13], [7.329, 5.867, 17.921], [3.902, 3.285, 17.324], [4.009, 10.734, 14.717], [6.614, 7.64, 15.294], [8.94, 4.184, 12.377], [5.701, 4.504, 16.049], [2.021, 4.792, 17.804], [0.184, 6.878, 12.092], [1.945, 10.766, 16.188]]}, "run_times": ["melt and quench of 2 cells with the learned potential PET-MAD, 64 runs (163 atoms): 2,560 to 5,248 s each on 4 vCPUs (AMD EPYC, Intel Xeon).", "r²SCAN relaxation, 128 runs (163 atoms): 107 to 1,574 s each on 16 vCPUs (AMD EPYC, Intel Xeon).", "HSE06 single point, 4 runs (163 atoms): 439 to 1,027 s each on 16 vCPUs (AMD EPYC, Intel Xeon)."]}